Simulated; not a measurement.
{"formula": "CaPbMo2O8", "space_group": "P-3m1", "property": "electric field gradients and quadrupole couplings", "method": {"name": "r²SCAN", "program": "dft", "known_error": "In our tests on 74 crystals, 83 quadrupole couplings of various elements lay typically 10% from the measured ones, and within 25% four times in five, though small ones can be far off."}, "notes": ["The gradients are for atoms at rest. Vzz is the tensor's principal value of largest size. A coupling is the size of eQVzz/h, for the isotope's tabulated quadrupole moment Q (Stone, IAEA, INDC(NDS)-0833, 2021). A site's number counts its element's sites in the structure's order.", "Spin–orbit coupling is left out, which can move the gradients at and beside Pb. In our tests it moved some heavy elements' by next to nothing, and Bi's in Bi₂Se₃ by over half.", "We haven't compared a gradient at Pb with measurement, so the known error doesn't cover it.", "The remaining notes are on the crystal's structure and ground state.", "In a wide-gap oxide of Ti, V, Nb, Ta, Mo or W, the gap in r²SCAN is typically 0 to 15% below the measured edge of absorption, by our tests.", "With spin–orbit coupling a gap in r²SCAN is usually too narrow, so it needn't be nearer the real one than the gap without."], "caution": "Some of these results are doubtful; see the notes after them.", "structure": {"cell": {"a": 5.917, "c": 7.066}, "sites": [["Ca", "1a", 0, 0, 0], ["Pb", "1b", 0, 0, 0.5], ["Mo", "2d", "1/3", "2/3", 0.2992], ["O", "2d", "1/3", "2/3", 0.5436], ["O", "6i", 0.1675, 0.8325, 0.2228]], "relaxed_in": "r²SCAN", "starting_structure": "a calculated one from the Alexandria database"}, "values": {"sites": {"Ca": {"Vzz_1e21_V_per_m2": -2.83, "asymmetry": 0.0, "isotope": "43Ca", "quadrupole_coupling_size_MHz": 2.8, "highest_NQR_line_MHz": 0.599}, "Pb": {"Vzz_1e21_V_per_m2": -23.4, "asymmetry": 0.0}, "Mo": {"Vzz_1e21_V_per_m2": 5.41, "asymmetry": 0.0, "isotope": "95Mo", "quadrupole_coupling_size_MHz": 2.88, "highest_NQR_line_MHz": 0.863}, "O1": {"Vzz_1e21_V_per_m2": -0.023, "asymmetry": 0.0, "Vzz_axis": "along c (towards a neighbouring Mo)", "isotope": "17O", "quadrupole_coupling_size_MHz": 0.014, "highest_NQR_line_MHz": 0.004}, "O2": {"Vzz_1e21_V_per_m2": -1.86, "asymmetry": 0.99, "isotope": "17O", "quadrupole_coupling_size_MHz": 1.15, "highest_NQR_line_MHz": 0.305}}}, "ground_state": {"method": "r²SCAN", "program": "dft", "energy_above_hull_meV_per_atom": 85, "magnetic_order": "none"}, "notes_on_the_results": {"notes": ["By Löwdin's projections, O1's p orbital along the axis of Vzz holds 1.54 electrons, and the two across it 1.60 each on average; O2's p orbital along the axis of Vzz holds 1.67 electrons, and the two across it 1.60 each on average. These counts move charge from anions to cations, so they compare only between sites with like neighbours, and to about 0.03 electron. In our tests an imbalance of under 0.2 electron followed the gradient poorly.", "Where the asymmetry is near 1, Vzz's sign and axis say little."]}, "run_times": {"this_property": ["r²SCAN single point with electric field gradients (12 atoms, 243 k-points): 19 s on 4 vCPUs (Intel Xeon).", "r²SCAN single point (12 atoms, 243 k-points): 22 s on 4 vCPUs (Intel Xeon).", "Together these used 2.7 vCPU-minutes."]}}